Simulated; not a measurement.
{"formula": "Ba2Cu3Zn", "space_group": "Fmmm", "property": "electric field gradients and quadrupole couplings", "method": {"name": "r²SCAN", "program": "dft", "known_error": "In our tests on 74 crystals, 83 quadrupole couplings of various elements lay typically 10% from the measured ones, and within 25% four times in five, though small ones can be far off."}, "notes": ["The gradients are for atoms at rest. Vzz is the tensor's principal value of largest size. A coupling is the size of eQVzz/h, for the isotope's tabulated quadrupole moment Q (Stone, IAEA, INDC(NDS)-0833, 2021). A site's number counts its element's sites in the structure's order."], "caution": "Some of these results are doubtful; see the notes after them.", "values": {"sites": {"Ba1": {"Vzz_1e21_V_per_m2": -5.93, "asymmetry": 0.01, "isotope": "137Ba", "quadrupole_coupling_size_MHz": 33.9, "highest_NQR_line_MHz": 16.9}, "Ba2": {"Vzz_1e21_V_per_m2": -7.08, "asymmetry": 0.03, "isotope": "137Ba", "quadrupole_coupling_size_MHz": 40.4, "highest_NQR_line_MHz": 20.2}, "Cu1": {"Vzz_1e21_V_per_m2": 4.21, "asymmetry": 0.25, "Vzz_axis": "along b", "isotope": "63Cu", "quadrupole_coupling_size_MHz": 22.4, "highest_NQR_line_MHz": 11.3}, "Cu2": {"Vzz_1e21_V_per_m2": 4.51, "asymmetry": 0.26, "Vzz_axis": "along b", "isotope": "63Cu", "quadrupole_coupling_size_MHz": 24.0, "highest_NQR_line_MHz": 12.1}, "Zn": {"Vzz_1e21_V_per_m2": 5.32, "asymmetry": 0.01, "isotope": "67Zn", "quadrupole_coupling_size_MHz": 15.7, "highest_NQR_line_MHz": 4.71}}}, "structure": {"cell": {"a": 8.82, "b": 9.116, "c": 15.217}, "sites": [["Ba", "8f", 0.25, 0.25, 0.25], ["Ba", "8h", 0, 0.247, 0], ["Cu", "8i", 0, 0, 0.1647], ["Cu", "16n", 0.2479, 0, 0.0826], ["Zn", "8i", 0, 0, 0.3341]], "relaxed_in": "r²SCAN", "starting_structure": "a calculated one from the Alexandria database"}, "ground_state": {"method": "r²SCAN", "program": "dft", "energy_above_hull_meV_per_atom": 66, "magnetic_order": "none"}, "notes_on_the_results": {"notes": ["By Löwdin's projections, Cu1's d orbitals hold 9.80 electrons, and dxy + dx²−y² − (dxz + dyz)/2 − dz² is 0.00, with z along the axis of Vzz; Cu2's d orbitals hold 9.81 electrons, and dxy + dx²−y² − (dxz + dyz)/2 − dz² is 0.00, with z along the axis of Vzz. These counts move charge from anions to cations, so they compare only between sites with like neighbours, and to about 0.03 electron. A positive imbalance makes Vzz more positive, but uneven p orbitals, which aren't counted, often outweigh it.", "At Ba1, Ba2 and Zn, a coarser mesh of k-points may change the gradient by up to a quarter, or by 0.04 × 10²¹ V/m² where it is small."]}, "run_times": {"this_property": ["r²SCAN single point with electric field gradients, 2 runs (12 atoms): 14 s (288 k-points) and 26 s (600 k-points) on 16 vCPUs (AMD EPYC).", "r²SCAN single point (12 atoms, 288 k-points): 26 s on 16 vCPUs (AMD EPYC).", "Together these used 18 vCPU-minutes."]}}